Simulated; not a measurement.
{"material": "amorphous Si₇₉Ti₂₁ oxide", "nominal_atomic_percent": {"O": 66.67, "Si": 26.33, "Ti": 7.0}, "how_its_cells_were_made": "The learned potential PET-MAD-S 1.6 cooled 6 melts of about 100 atoms (starting temperature 4000 to 4500 K) at 87 to 98 K/ps, with its pressure corrected to DFT's, to 45% of their starting temperature, and then to 300 K in a few ps. VASP, in r²SCAN+rVV10 without spin, then relaxed each glass's atoms and volume at 0 K. Springs kept the hot anions from pairing. So fast a quench leaves more disorder than a real glass has, and the composition may really crystallise or unmix.", "cell": "Number 2 of 6. One cell's values scatter about the glass's.", "atoms_in_the_cell": {"O": 66, "Si": 26, "Ti": 7}, "structure": {"method": "A learned potential's quench, last relaxed in r²SCAN+rVV10 by our DFT code.", "cubic_cell_side_angstrom": 11.499, "positions_angstrom": {"O": [[4.37, 6.75, 6.54], [7.14, 9.78, 8.56], [1.96, 0.74, 2.75], [1.06, 5.79, 9.95], [1.76, 7.64, 2.65], [2.97, 1.03, 5.2], [6.56, 8.63, 10.97], [0.29, 3.36, 4.41], [6.88, 6.2, 0.55], [0.59, 2.55, 7.21], [5.25, 7.83, 4.09], [9.27, 3.74, 3.16], [7.7, 3.72, 0.92], [9.94, 9.89, 5.34], [2.73, 10.15, 4.13], [10.78, 3.86, 9.37], [8.89, 7.96, 0.51], [4.51, 0.5, 3.13], [2.73, 5.15, 0.78], [1.56, 1.49, 9.35], [0.69, 10.48, 9.5], [8.39, 7.62, 9.47], [9.4, 1.97, 7.47], [9.04, 10.58, 2.95], [4.01, 1.97, 10.09], [10.41, 1.22, 10.01], [6.85, 8.27, 2.1], [1.58, 5.17, 7.42], [7.41, 4.76, 10.0], [2.61, 2.47, 0.86], [10.5, 0.83, 4.25], [2.72, 3.91, 9.52], [9.65, 7.35, 6.2], [5.26, 4.14, 0.02], [4.85, 0.35, 0.46], [7.11, 3.03, 8.13], [11.02, 9.11, 7.63], [7.78, 0.61, 9.82], [10.59, 4.83, 6.23], [10.06, 5.95, 10.85], [10.88, 8.32, 10.22], [1.09, 0.41, 0.27], [3.49, 6.34, 8.98], [0.07, 2.29, 1.82], [3.51, 2.17, 7.5], [8.25, 5.37, 7.48], [5.37, 11.45, 9.27], [4.42, 7.22, 1.66], [2.6, 3.67, 5.56], [6.13, 4.95, 4.97], [6.65, 3.06, 3.23], [3.52, 5.67, 3.75], [9.58, 10.36, 9.45], [7.12, 0.59, 7.28], [7.6, 2.67, 5.6], [5.03, 2.61, 5.36], [4.7, 9.71, 2.09], [0.54, 8.31, 5.34], [5.65, 5.09, 8.1], [3.05, 11.04, 10.25], [5.79, 7.61, 8.67], [8.64, 1.59, 2.16], [6.82, 11.28, 1.91], [0.05, 10.04, 3.27], [10.54, 6.29, 8.37], [9.08, 11.24, 0.4]], "Si": [[9.24, 0.16, 10.35], [10.26, 10.75, 4.0], [8.03, 3.09, 2.37], [11.0, 5.44, 9.64], [9.56, 7.48, 10.62], [6.87, 11.36, 8.7], [8.39, 0.03, 1.83], [7.83, 2.05, 7.08], [2.18, 5.4, 8.85], [4.39, 0.4, 10.44], [10.93, 9.54, 9.16], [6.35, 3.33, 4.8], [7.29, 7.75, 0.66], [6.81, 4.69, 11.5], [3.05, 0.22, 3.82], [1.53, 0.09, 10.26], [5.3, 8.29, 2.53], [7.16, 4.61, 8.41], [3.5, 2.41, 5.86], [4.82, 6.48, 8.06], [1.42, 1.5, 1.44], [5.23, 11.22, 1.91], [9.73, 5.93, 7.01], [10.64, 8.64, 6.12], [2.9, 2.35, 8.94], [6.97, 8.42, 9.4]], "Ti": [[10.66, 2.5, 3.41], [0.79, 3.96, 6.12], [1.35, 8.98, 3.85], [4.84, 6.23, 4.87], [10.83, 2.28, 8.53], [2.95, 6.36, 2.19], [3.48, 3.78, 11.48]]}}, "density": {"method": "The volume that VASP's r²SCAN+rVV10 gave after the learned potential's quench.", "known_error": "It was 4% from the measured density (root mean square) in 45 oxide glasses and dense films.", "g_per_cm3": 2.32}, "thermal_conductivity": {"method": "Calculated by the harmonic theory of Allen and Feldman, in r²SCAN+rVV10 without spin, by our plane-wave PAW DFT code. That relaxed the cell's atoms again at its volume, to 0.003 eV/Å, and found its force constants by perturbation theory, at 500 eV and Γ. They were interpolated to 4×4×4 wavevectors, with the long-ranged forces of the Born charges. A mode's diffusivity sums its couplings to the others by the heat flux, and we gave that sum's delta function a Gaussian's standard deviation of 1.4 meV, which is four spacings of the lower half of the modes. The modes have Bose–Einstein statistics, and the structure is frozen at every temperature. Anharmonicity, the long free paths of sound waves, any electrons' heat and a film's interfaces are left out.", "known_error": "It usually reads low, and it failed its check on films. For about 55 bulk oxide glasses at room temperature, it gave a median 0.8 of the measured value, and 0.65 to 1.1 for eight in ten. About a quarter of those were measured as diffusivities, which we multiplied by our own heat capacities. For 19 oxide and nitride films the median was 0.8 too, but that range was 0.5 to 1.6, and it predicted the changes between one laboratory's films no better than assuming none. In–Zn and In–Ga–Zn oxides read 0.45 to 0.75, and no oxide of Hf or Zr could be checked. Other temperatures are nearly unchecked, and the cold values can be much lower still, as Si₃N₄'s was at 100 K.", "at_300_k_w_per_m_k": 0.899, "along_x_y_and_z_at_300_k_w_per_m_k": [0.907, 0.822, 0.969], "by_temperature_w_per_m_k": {"100 K": 0.477, "150 K": 0.645, "200 K": 0.758, "250 K": 0.839, "300 K": 0.899, "400 K": 0.982, "500 K": 1.03, "600 K": 1.07}}, "dielectric_response": {"method": "Perturbation theory in r²SCAN+rVV10 by our DFT code, on a shifted 2×2×2 mesh, with the ions' part from the harmonic modes at Γ. One soft mode can dominate that part in a cell.", "known_error": "These weren't themselves checked against measurements. In 356 oxide cells both constants were a median 2% above those of a method in VASP, whose static constant erred by about 25% against measured oxides. That one was 1.6 to 1.8 times too high for five of nine films with much La or Zr, and only 0.4 to 0.6 of the four highest measured constants, those of Nb₂O₅, SrTa₂O₆, LaLuO₃ and a bismuth borate.", "electronic_dielectric_constant": 2.45, "static_dielectric_constant": 4.9, "mean_born_charges_e": {"O": -1.76, "Si": 3.39, "Ti": 3.99}}, "run_times": ["r²SCAN+rVV10 relaxation, perturbation theory with a field and Allen–Feldman sums in our DFT code (99 atoms): 487 s on 16 vCPUs (AMD EPYC)."]}